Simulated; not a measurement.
{"formula": "ZrMnGe2", "space_group": "P4/nmm", "property": "optical response and colour of a metal", "method": {"name": "r²SCAN", "program": "dft", "known_error": "In our tests on 21 metals, its reflectance near 633 nm missed the measured one by 4 percentage points in the median, but by 19 to 28 in copper, TiN and AuAl₂, and in an earlier test by 38 in VN."}, "notes": ["The spectrum is that of independent particles, without local fields or spin–orbit coupling. The free electrons' damping isn't calculated, but taken as 0.1 eV. The transitions between bands are smeared by 0.1 eV, and their lifetimes, which would smooth peaks and dips, are left out.", "A reflectance is a flat surface's at normal incidence, and the colour is that of its mirror reflection in daylight. They and ε are means over polarisations. The film is free-standing and has that mean ε, and the sunlight is AM1.5G. The sphere is far smaller than the wavelength, and a value for a range is a mean over photon energy.", "These are the figures of the magnetic order that is given, and can change much with that order. The plasma energy and colour can be far off if the moments are false.", "The lowest plasmon is taken as the first energy at which ε₁ rises through zero with an ε₂ under 2, or under 5 if that zero is sharp. The strongest peak of energy loss can lie far higher. Over 8 eV ε₁ often grazes zero, so the plasmon can be many eV wide, and another zero could have counted. Its energy hasn't been tested against measurement.", "The remaining notes are on the crystal's structure and ground state.", "r²SCAN can give a metal moments that are too large, or that the real one lacks, and can choose the wrong order."], "structure": {"origin_choice": 2, "cell": {"a": 3.827, "c": 9.411}, "sites": [["Zr", "2c", 0.25, 0.25, 0.2694], ["Mn", "2a", 0.75, 0.25, 0], ["Ge", "2b", 0.75, 0.25, 0.5], ["Ge", "2c", 0.25, 0.25, 0.8197]], "relaxed_in": "r²SCAN", "starting_structure": "a calculated one from the Alexandria database"}, "values": {"unscreened_plasma_energy_of_free_electrons_eV": 2.36, "least_unscreened_plasma_energy_over_polarisations_eV": 2.17, "polarisation_of_plasmon_and_onset": "across c", "lowest_plasmon_eV": 17.56, "interband_onset_eV": null, "reflectance_percent": {"450 nm": 50, "550 nm": 51, "633 nm": 56, "650 nm": 55}, "permittivity_at_633_nm": {"ε1": 3.8, "ε2": 25}, "interband_ε2": {"0.5 eV": 74, "0.75 eV": 53, "1 eV": 39, "1.25 eV": 32, "1.5 eV": 30, "2 eV": 25, "3 eV": 17, "5 eV": 12}, "colour_CIELAB": {"L*": 78, "a*": 3, "b*": 3, "C*": 4}, "sunlight_absorbed_by_an_opaque_piece_percent": 43, "daylight_through_a_10_nm_film_percent": 22, "width_of_hyperbolic_range_eV": 0.0, "absorption_of_a_small_sphere_in_water_um2_per_um3": {"400 to 700 nm": 12, "700 to 1350 nm": 4.3}, "mean_interband_ε2_from_800_to_2500_nm": 44}, "ground_state": {"method": "r²SCAN", "program": "dft", "energy_above_hull_meV_per_atom": 5, "magnetic_order": "antiferromagnetic"}, "notes_on_the_results": {"notes": ["The free electrons' plasma energy is 2.36 eV (2.5 across c and 2.2 along c). The plasmon is given for light polarised across c, where the crystal conducts best. That polarisation's ε₁ first rises through zero at 0.25 eV, but with an ε₂ of 107 that is too damped to count as a plasmon. The lowest zero that is sharp, or has little loss, is the plasmon at 17.56 eV.", "Up to 8 eV, the mean ε₂ of the transitions between bands has a local peak of 76 at 0.5 eV. For light polarised across c, the ε₂ of the transitions between bands is already over 1 at 0.3 eV, the lowest energy that is looked at, so no onset is given. A clear window, in which it stays under 1 just above the plasmon, is looked for only where the plasmon lies under 5 eV.", "The absorption of a small sphere of it in water has no strong, clear peak between 0.5 and 5 eV, but rises to 44 μm² per μm³ by 5 eV. The sphere's plasmon needs ε₁ near −3.5 and a small ε₂.", "From 3.51 eV to 4.06 eV, ε₁ is negative for one polarisation and positive for another, and that is the widest of several such stretches. But to count as hyperbolic it has to be larger in size than ε₂ in both, and no such range is 0.05 eV wide. Within that stretch it comes nearest at 3.64 eV, where ε is 1.5 + 13i across c and −2.6 + 19i along c."]}, "run_times": {"this_property": ["r²SCAN single point with independent-particle optics (8 atoms, 784 k-points, 196-point k-mesh for the optics, 118 bands, k·p interpolation between the k-points, spin-polarised): 3.1 min on 4 vCPUs (Intel Xeon)."]}}